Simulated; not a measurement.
{"formula": "La5Ti4O15", "space_group": "P-3c1", "property": "magnetic ground state among collinear orders", "method": {"name": "r²SCAN", "program": "dft", "known_error": "On oxides and halides that come out as metals without a U in our tests, it told rightly whether a magnet has a net moment or is an antiferromagnet in 25 of 44, and gave moments to 32 of 38 that have no magnetic order. Its competing phases and elements may have used any of our builds. Put on one zero, their energies agreed within 0.13 meV per atom in nine of ten, but about one magnetic run in fifty ended in another state."}, "notes": ["The moments are spins alone, and a site's is that within a sphere whose radius is about 0.4 of its atom's shortest bond.", "A label such as La1 counts that element's sites, in the structure's order.", "The polarisation is averaged over about 0.1 eV.", "A real form can lie above another if it is made at high pressure or temperature. DFT can also misrank two forms, as r²SCAN puts rutile above anatase, and hcp Co above bcc.", "Without a U, r²SCAN can turn an insulating oxide or halide with moments into a metal.", "r²SCAN can give a metal moments that are too large, or that the real one lacks, and can choose the wrong order."], "caution": "Some of these results are doubtful; see the notes after them.", "values": {"magnetic_order": "ferromagnetic", "kind_of_order_is_decided_in_this_method": false, "net_moment_μB_per_formula_unit": 1.0, "magnetisation_T": 0.04, "site_moments_μB": {"La1": 0.03, "Ti1": 0.05, "Ti2": 0.26}, "spin_polarisation_at_fermi_level_percent": 88, "whole_band_gap_of_the_insulating_spin_eV": 3.46, "list_of_orders": [{"order": "parallel spins", "energy_meV_per_magnetic_atom": 0}, {"order": "spins opposed in all of the Ti2–Ti2 pairs at 9.41 Å", "energy_meV_per_magnetic_atom": 0.0}, {"order": "no moments", "energy_meV_per_magnetic_atom": 12.7}]}, "structure": {"cell": {"a": 5.526, "c": 22.25}, "sites": [["La", "2b", 0, 0, 0], ["La", "4d", "1/3", "2/3", 0.1087], ["La", "4d", "1/3", "2/3", 0.2865], ["Ti", "4c", 0, 0, 0.1581], ["Ti", "4d", "1/3", "2/3", 0.4489], ["O", "6e", 0.5, 0, 0], ["O", "12g", 0.1271, 0.3446, 0.1968], ["O", "12g", 0.1303, 0.3276, 0.9003]], "relaxed_in": "r²SCAN", "starting_structure": "a measured one from the Crystallography Open Database"}, "ground_state": {"method": "r²SCAN", "program": "dft", "energy_above_hull_meV_per_atom": 36}, "notes_on_the_results": {"notes": ["By their coarse meshes of k-points, the list's energies can be several meV off.", "Another structure of this formula, one built by analogy with a form of BaLa₄Ti₄O₁₅, in space group P-3c1 too but with its atoms arranged differently, lies 32 meV per atom below the crystal.", "The magnetic order is undecided, since the lowest states are too close to rank with confidence. One of them has opposed spins and no net moment, and the values are for another. The pairs that O bridges at over 140° are Ti–O–Ti at 3.92 Å (180°).", "This is the lowest state found from 11 collinear starts. The list's distances and energies, per magnetic atom, are from rougher runs with fewer k-points, on the structure relaxed from parallel spins. With the full k-points, and relaxed only where that promised a gain, the best other state lies within 0.1 meV per magnetic atom of it. The atoms that count as magnetic here are half of the Ti.", "The Ti ions lie on a symmetry axis and, by a rough count from the net moment, may have their d level partly filled, and no run started from a Jahn–Teller distortion that alternates from ion to ion. So r²SCAN could have missed a gap that needs such a distortion, or an order of the orbitals or charges.", "The ground state's Fermi level lies about 0.3 eV above a gap of about 3.1 eV, with 2 electrons between them for every 48 atoms. A functional without exact exchange, or a high symmetry, can spread out a carrier that the real crystal traps. It is a half-metal, with its gap in the minority spin. The polarisation's average reaches an edge of that gap, so the polarisation isn't a half-metal's 100% in the other spin, and the crystal may only be near one."]}}